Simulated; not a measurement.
{"formula": "Ca6HfO8", "space_group": "Fm-3m", "property": "point defect", "of": {"defect": "interstitial Hf"}, "method": {"name": "DD-RSH-CAM supercell at one k-point, with the atoms held where r²SCAN left them after a search in PBEsol, and corrected for its size", "program": "VASP 6.6.1, with our DFT code for the band gap and the permittivities, and pydefect 0.10.1 for the correction", "known_error": "This sort of defect wasn't checked systematically, but donors' levels deeper than 0.1 eV were 0.4 eV from measured ones on average, and anion vacancies' 0.2 eV."}, "notes": ["Each charge's spin was chosen at a k-point that splits degenerate levels, and in PBEsol unless another came close there, so a higher one may be the true one. Only its likeliest places were calculated, so a lower one may have been missed. Only the nearest neighbours are listed, so longer bonds may be left out.", "The remaining notes are on the crystal's structure and ground state.", "The gap in r²SCAN is typically 20 to 30% too narrow, by our tests."], "caution": "Some of these results are doubtful; see the notes after them.", "values": {"host_band_gap_eV": 7.77, "stable_charges": [4, 3, 1, 0, -1, -3], "further_charges_may_be_stable": true, "transition_levels": [{"charges": "+4/+3", "above_valence_band_eV": 5.31, "below_conduction_band_eV": 2.46}, {"charges": "+3/+1", "above_valence_band_eV": 5.72, "below_conduction_band_eV": 2.06}, {"charges": "+1/0", "above_valence_band_eV": 6.02, "below_conduction_band_eV": 1.75}, {"charges": "0/-1", "above_valence_band_eV": 7.32, "below_conduction_band_eV": 0.45}, {"charges": "-1/-3", "above_valence_band_eV": 7.6, "below_conduction_band_eV": 0.17}]}, "structure": {"cell": {"a": 9.529}, "sites": [["Ca", "24d", 0, 0.25, 0.25], ["Hf", "4a", 0, 0, 0], ["O", "8c", 0.25, 0.25, 0.25], ["O", "24e", 0.2202, 0, 0]], "relaxed_in": "r²SCAN", "starting_structure": "a calculated one from the Materials Project"}, "ground_state": {"method": "r²SCAN", "program": "our DFT code", "energy_above_hull_meV_per_atom": 12, "magnetic_order": "none"}, "notes_on_the_results": {"notes": ["Charges from +4 to −4 were calculated, in a supercell of 60 atoms whose images lie 9.5 Å apart. There, at one mean-value k-point, away from Γ, VASP relaxed 25 defect structures with PBEsol, and then, with r²SCAN, the best at each charge that the defect held. A relaxation stops, often at its first step in the second functional, once it is predicted to gain under 4 meV more in the first or 8 meV in the second, and that gain is counted. One that runs out of steps may have up to 50 meV left. The size correction (after Kumagai and Oba) uses a static permittivity of 12.4.", "VASP then ran DD-RSH-CAM on nine of the defect's structures and on the perfect cell, with the atoms held. Those are the states that were stable in r²SCAN or might become so, with any other spin that lay lowest in PBEsol but that neither of the two could hold, and the hybrid hasn't tested any other charge. The valence-band top is the perfect cell's highest level, moved by r²SCAN's step from its k-point to the true top, and the gap of 7.8 eV is DD-RSH-CAM's by our DFT code. These values leave out spin–orbit coupling, which narrows the ground state's gap by 0.04 eV. DD-RSH-CAM's share of exact exchange falls from 100% at short range to 30% at long range, which is the inverse of the crystal's electronic permittivity, and is half way between at 0.3 Å. Where a band edge is made of d levels whose shell isn't full, DD-RSH-CAM's gap can be far too wide: by 1 to 3 eV in the monoxides from MnO to NiO (Liu et al., 2020, J. Phys.: Condens. Matter 32, 015502). In our tests it is 0.7 eV too wide in TiO₂, whose shell is empty, and in LiCoO₂, whose cobalt has no moment, it is 6.5 eV where HSE06 gives 4.2.", "As the Fermi level rises through the gap, the defect's charge goes from +4 to +3, then +1, then 0, then −1, then −3. (+4/+3) lies 5.31 eV above the valence-band top and 2.46 eV below the conduction-band bottom. (+3/+1) lies 5.72 eV above the valence-band top and 2.06 eV below the conduction-band bottom. It takes more than one electron at once, but there the charge +2 lies 0.06 eV higher, so near that a negative U isn't shown. (+1/0) lies 6.02 eV above the valence-band top and 1.75 eV below the conduction-band bottom. (0/−1) lies 7.32 eV above the valence-band top and 0.45 eV below the conduction-band bottom. (−1/−3) lies 7.60 eV above the valence-band top and 0.17 eV below the conduction-band bottom. It takes more than one electron at once, but there the charge −2 lies 0.10 eV higher, so near that a negative U isn't shown.", "Counting from the valence-band top, the study from r²SCAN's energies, in HSE06's gap of 5.8 eV, has (+4/+3) at 3.99 eV; (+3/+1) at 4.41 eV; (+1/0) at 4.74 eV; (0/−1) at 5.44 eV; (−1/−2) at 5.73 eV. That puts (+4/+3) 1.86 eV, (+3/+1) 1.44 eV, (+1/0) 1.10 eV, (0/−1) 0.40 eV and (−1/−2) 0.12 eV below HSE06's conduction-band bottom.", "At a charge of +4, it has 6 O at 1.99 to 2.42 Å. At a charge of +3, with one unpaired electron and 72% of the atoms' spin on one Hf, it has 3 O at 2.04 Å. At a charge of +1, with three unpaired electrons and 80% of the atoms' spin on one Hf, it has 6 O at 2.43 to 2.66 Å. At a charge of 0, with four unpaired electrons and 73% of the atoms' spin on one Hf, it has 6 O at 2.66 Å. At a charge of −1, with one unpaired electron and 66% of the atoms' spin on one Hf, it has 6 O at 2.62 to 2.66 Å.", "At a charge of +3, DD-RSH-CAM leaves a force of 0.8 eV/Å, net of any in the perfect cell, on an atom, so that state might gain up to some tenths of an eV by relaxing.", "Where Hf has a partly filled d or f shell, its levels are less sure, since its structures and spins come from semilocal functionals, and a hybrid too can misplace such a shell. That near the conduction-band bottom, and at so high a charge, (−1/−3) may not lie in the gap at all, given the error of the correction for the cell's size.", "In r²SCAN another spin lay about as low at a charge of 0. The hybrid may not have been run with that spin, so such a charge may be more stable than it seems here."]}, "run_times": {"this_property": ["Our DFT code, r²SCAN DFPT permittivity and Born charges with their ground state (15 atoms, 4×4×4 k-mesh, further k-points of its own for the field's response): 11 s on 16 vCPUs (AMD EPYC).", "Our DFT code, RPA@r²SCAN dielectric matrix at one q-point with its ground state (15 atoms, 4 k-points, 902 empty bands, 150 eV screening cutoff): 18 s on 16 vCPUs (AMD EPYC).", "Our DFT code, DD-RSH-CAM single point (15 atoms, 3×3×3 k-mesh): 22 s on 16 vCPUs (AMD EPYC).", "Our DFT code, r²SCAN single point (15 atoms, 4×4×4 k-mesh): 7 s on 4 vCPUs (AMD EPYC).", "Our DFT code, HSE06 single point (15 atoms, 3×3×3 k-mesh): 24 s on 16 vCPUs (AMD EPYC).", "Our DFT code, r²SCAN single point with band energies (15 atoms, 5×5×5 k-mesh, bands at 4 k-points): 7 s on 4 vCPUs (AMD EPYC).", "Our DFT code, r²SCAN DFPT Γ-point phonons, permittivity and Born charges with their ground state (15 atoms, 4×4×4 k-mesh, further k-points of its own for the field's response): 23 s on 16 vCPUs (AMD EPYC).", "pydefect, finite-size charge corrections, 37 runs: 2 to 4 s each on 4 vCPUs (AMD EPYC), summing to 1.7 min.", "Its runs, timed or not, include those on the perfect crystal, and the semilocal search for the defect's structures."]}}